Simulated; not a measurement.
{"formula": "FeV4O12", "space_group": "P1", "property": "orbital make-up of the electronic states", "method": {"name": "r²SCAN+U (U = 2.5 eV on Fe and 1 eV on V), with Löwdin's projections of the states", "program": "our DFT code", "known_error": "In our tests on eleven compounds of Cr to Ni, VASP's U, which acts on other orbitals than our DFT code's, gave the d states 1 to 9 points more of the valence edge, in one made the lowest empty state another band's, and moved the d states' centre up by up to 0.4 eV and the anion's p down by up to 0.6 in the five where those were compared, while another choice of orbitals often changes a share by 10 to 60% of itself."}, "notes": ["Our DFT code projects the states on free atoms' orbitals, made orthogonal by Löwdin's method, and our own script averages over energy, so counts and shares are approximate.", "A shell's centre is the mean energy of the middle 80% of its filled states, over all its element's atoms, and its marks are the means around their 10% and 90% points. Its count includes its share of the bonds, so a formally empty shell has one too.", "What a shell has below the lowest energy that is counted, as in the 2s bands of N, O and F, is left out, so its count can be short.", "Energies are from the valence-band top, and states are counted down to −12 eV. A shell may have gaps between its marks, so its centre is a mean and needn't be a level. Weight in a distant band can pull a mark far out, and the centre too.", "The U lowers the filled states of the shell that it acts on and raises the empty ones, so these figures depend on its size.", "The shares of the highest filled and the lowest empty state are means over any states that are degenerate with them. Those within 0.3 eV can differ, since a flatter band nearby can outweigh that state.", "The rest of the states lies in shells that aren't named, such as most elements' outer s, or in no orbital, as between the atoms. Most metals' empty p shells aren't projected on, so their neighbours' counts and shares take in part of that weight.", "The remaining notes are on the crystal's structure and ground state.", "In our tests on oxides, the gap in r²SCAN with a U missed measured ones by 0.5 eV on average, and was about as often too wide as too narrow.", "r²SCAN+U can choose the wrong magnetic order, or give one to a crystal that really has none."], "structure": {"cell": {"a": 5.927, "b": 6.534, "c": 6.575, "alpha": 78.11, "beta": 75.57, "gamma": 76.08}, "sites": [["Fe", "1a", 0, 0, 0], ["V", "1a", 0.053, 0.8396, 0.5366], ["V", "1a", 0.5251, 0.226, 0.3172], ["V", "1a", 0.5278, 0.7232, 0.7177], ["V", "1a", 0.9995, 0.4389, 0.1576], ["O", "1a", 0.0562, 0.2962, 0.9624], ["O", "1a", 0.0801, 0.9626, 0.286], ["O", "1a", 0.2315, 0.367, 0.2997], ["O", "1a", 0.3305, 0.6784, 0.5772], ["O", "1a", 0.372, 0.908, 0.8955], ["O", "1a", 0.5096, 0.0461, 0.5347], ["O", "1a", 0.5302, 0.5323, 0.9159], ["O", "1a", 0.6615, 0.0939, 0.1144], ["O", "1a", 0.7244, 0.3897, 0.3214], ["O", "1a", 0.8369, 0.684, 0.5868], ["O", "1a", 0.9739, 0.0185, 0.7018], ["O", "1a", 0.9747, 0.6964, 0.0521]], "relaxed_in": "r²SCAN+U (U = 2.5 eV on Fe and 1 eV on V)", "starting_structure": "a calculated one from the Alexandria database"}, "values": {"filled_shells": {"Fe 3d": {"electrons_per_atom": 5.5, "centre_eV": -5.59, "lower_mark_eV": -6.5, "upper_mark_eV": -1.7}, "V 3d": {"electrons_per_atom": 2.9, "centre_eV": -3.19, "lower_mark_eV": -4.4, "upper_mark_eV": -1.4}, "O 2p": {"electrons_per_atom": 4.7, "centre_eV": -2.26, "lower_mark_eV": -4.2, "upper_mark_eV": -0.5}}, "shares_within_0.3_eV_of_the_valence_band_top_percent": {"O 2p": 92, "Fe 3d": 4, "V 3d": 3, "the rest": 2}, "shares_within_0.3_eV_of_the_conduction_band_bottom_percent": {"O 2p": 92, "V 3d": 6, "the rest": 2}, "shares_of_the_highest_filled_state_percent": {"O 2p": 91, "Fe 3d": 5, "V 3d": 2, "the rest": 2}, "shares_of_the_lowest_empty_state_percent": {"O 2p": 91, "V 3d": 6, "the rest": 3}}, "ground_state": {"method": "r²SCAN+U", "program": "our DFT code", "energy_above_hull_meV_per_atom": 107, "magnetic_order": "antiferromagnetic", "kind_of_order_is_decided_in_this_method": false}, "notes_on_the_results": {"notes": ["The remaining notes are on the crystal's structure and ground state.", "The crystal's relaxation began in space group C2 with 17 atoms in the primitive cell, and didn't keep that symmetry."]}, "run_times": {"this_property": ["Our DFT code, r²SCAN+U single point with density of states (34 atoms, 60 k-points, 450-point k-mesh for the density of states, spin-polarised): 13 min on 16 vCPUs (AMD EPYC)."]}}